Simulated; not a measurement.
{"formula": "Cu2SnS3", "space_group": "Imm2", "property": "plasma frequency and Fermi velocity", "method": {"name": "r²SCAN", "program": "The DFT code and BoltzTraP2 26.3.1", "known_error": "In our tests on 28 metals, its plasma frequencies missed the measured ones by 13% in the median and were mostly too high, most of all in the magnets Fe and FeSn, at 1.7 and 2.6 times the measured."}, "notes": ["The remaining notes are on the crystal's structure and ground state.", "r²SCAN puts Cu's and Ag's filled d levels too high, so such a compound's gap is typically 0.6 to 1.1 eV too narrow, and can close."], "caution": "Some of these results are doubtful; see the notes after them.", "structure": {"cell": {"a": 3.877, "b": 11.489, "c": 5.384}, "sites": [["Cu", "4d", 0, 0.3289, 0], ["Sn", "2a", 0, 0, 0.0295], ["S", "2b", 0, 0.5, 0.2325], ["S", "4d", 0, 0.1761, 0.2736]], "relaxed_in": "r²SCAN", "starting_structure": "a calculated one from the Alexandria database"}, "values": {"plasma_frequency_eV": null, "rms_fermi_velocity_1e5_m_per_s": null, "resistivity_times_mean_free_path_1e-16_ohm_m2": null}, "ground_state": {"method": "r²SCAN", "program": "dft", "energy_above_hull_meV_per_atom": 19, "magnetic_order": "none"}, "notes_on_the_results": {"notes": ["BoltzTraP2 interpolated the bands from 5117 irreducible k-points. The sums over the Fermi surface are at 300 K, without spin–orbit coupling. The plasma frequency is Drude's, unscreened. All electrons are taken to have one mean free path λ, which isn't calculated. Correlations that make electrons heavier are left out. The figures below failed a check, so they are only a guide, and aren't given as values.", "The plasma frequency is 0.36 eV along a, 0.28 along c and 0.20 along b, with a root mean square of 0.29. The root-mean-square velocity is 2.52 × 10⁵ m/s. On their own k-mesh, these sums have 0.010 states per eV and atom at the Fermi level.", "The resistivity times λ is 1000 × 10⁻¹⁶ Ω m² along a, 1900 along c and 4400 along b, with a harmonic mean of 1700. A product of over 999 isn't given as a value, since it is only rough, and the k-mesh's noise can make it far too low.", "With under 0.02 states per eV and atom at the Fermi level the sums are unsure, since the k-meshes may miss or misjudge such small pockets of carriers. The valence and conduction bands overlap by next to nothing, if at all, so the number of carriers depends strongly on the temperature."]}, "run_times": {"this_property": ["r²SCAN single point with band energies (6 atoms, 432 k-points, bands at 110 k-points): 19 s on 4 vCPUs (AMD EPYC).", "r²SCAN single point with band energies, 10 runs (6 atoms, 432 k-points): from 10 s (bands at 320 k-points) to 40 s (bands at 2,002 k-points) on 16 vCPUs (AMD EPYC), summing to 3.8 min.", "BoltzTraP2, band interpolation and Boltzmann transport, 4 runs (6 atoms, 4 bands): from 3 s (110 irreducible k-points) to 17 s (2,002 irreducible k-points) on 4 vCPUs, summing to 28 s.", "BoltzTraP2, band interpolation and Boltzmann transport (6 atoms, 4 bands, 5,117 irreducible k-points): 1.7 min on 32 vCPUs (Intel Xeon).", "Together these used 1.9 vCPU-hours."]}}